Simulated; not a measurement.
{"formula": "Zn2SnTe4", "space_group": "P-42m", "property": "Seebeck coefficient against doping and temperature", "of": {"carriers": "electrons"}, "method": {"name": "Boltzmann equation at a constant relaxation time, on r²SCAN's bands with spin–orbit coupling and without rVV10", "program": "The DFT code and BoltzTraP2 26.3.1", "known_error": "In our tests on six undoped semimetals at 300 K, it had the wrong sign in four, and missed the measured coefficients by 9 to 177 μV/K. In later tests with the DFT code on ScAs and WSi₂, whose bands overlap by over 1 eV, it had the right signs, and missed their small coefficients by up to 7 μV/K. In our tests on 18 doped crystals with gaps under 1 eV in r²SCAN, it missed 76 measured coefficients by 24 μV/K in the median, and nine in ten by under 100."}, "notes": ["BoltzTraP2 interpolated the bands from 247 k-points that symmetry leaves distinct, and misses further points near the edges by about 2 meV.", "The undoped values hang on the gap, and the coefficient above all on the assumption that electrons and holes have the same relaxation time.", "Each mass is that of one parabolic band with as many electrons and the same conductivity or Seebeck coefficient. Those are of the electrons alone, and count the undoped crystal's own among them.", "The values without an axis are for grains of all orientations side by side.", "While one sign of carrier conducts, the coefficient depends on how the relaxation time changes with energy, and not on its length. The second set of values has scattering in proportion to the density of states, which in doped crystals missed measurements by more, nearly always falling short, and sometimes had the wrong sign.", "Doping only moves the Fermi level in the static crystal's bands, which is crude at 10²¹ per cm³. Phonon drag and polarons are left out, and whether the crystal can be so doped or so heated isn't calculated."], "caution": "Some of these results are doubtful; see the notes after them.", "values": {"net_doping_per_cm3": [1e+18, 1e+19, 1e+20, 1e+21], "seebeck_coefficient_microvolt_per_K": {"300 K": [-94, -146, -52, null], "600 K": [-67, -102, -98, null], "900 K": [-56, -73, -120, null]}, "seebeck_coefficient_with_scattering_by_density_of_states_microvolt_per_K": {"300 K": [-136, -110, -24, null], "600 K": [-117, -115, -52, null], "900 K": [-108, -106, -73, null]}, "seebeck_coefficient_by_axis_microvolt_per_K": {"a": {"300 K": [-104, -154, -53, null], "600 K": [-71, -107, -99, null], "900 K": [-61, -77, -121, null]}, "c": {"300 K": [-78, -133, -51, null], "600 K": [-58, -92, -95, null], "900 K": [-47, -64, -116, null]}}, "conductivity_over_relaxation_time_1e18_per_ohm_m_s": {"300 K": [0.62, 1.3, 10, null], "600 K": [2.4, 2.7, 9.8, null], "900 K": [5.0, 5.2, 10, null]}, "conductivity_over_relaxation_time_by_axis_1e18_per_ohm_m_s": {"a": {"300 K": [0.59, 1.3, 11, null], "600 K": [2.4, 2.8, 10, null], "900 K": [5.1, 5.4, 11, null]}, "c": {"300 K": [0.68, 1.4, 9.1, null], "600 K": [2.3, 2.6, 8.9, null], "900 K": [4.7, 4.8, 9.1, null]}}, "undoped_seebeck_coefficient_microvolt_per_K": {"300 K": -67, "600 K": -61, "900 K": -55}, "undoped_seebeck_coefficient_with_scattering_by_density_of_states_microvolt_per_K": {"300 K": -130, "600 K": -117, "900 K": -108}, "undoped_seebeck_coefficient_by_axis_microvolt_per_K": {"a": {"300 K": -75, "600 K": -66, "900 K": -59}, "c": {"300 K": -52, "600 K": -53, "900 K": -45}}, "undoped_conductivity_over_relaxation_time_1e18_per_ohm_m_s": {"300 K": 0.59, "600 K": 2.4, "900 K": 5.0}, "undoped_conductivity_over_relaxation_time_by_axis_1e18_per_ohm_m_s": {"a": {"300 K": 0.56, "600 K": 2.4, "900 K": 5.1}, "c": {"300 K": 0.65, "600 K": 2.3, "900 K": 4.6}}, "undoped_carriers_of_each_sign_per_cm3": {"300 K": 3.1e+18, "600 K": 1.5e+19, "900 K": 3.5e+19}, "fermi_level_above_the_conduction_band_bottom_eV": {"300 K": [0.0, 0.04, 0.2, null], "600 K": [0.02, 0.04, 0.19, null], "900 K": [0.04, 0.05, 0.17, null]}, "conductivity_mass_in_electron_masses": {"300 K": [0.22, 0.23, 0.28, null], "600 K": [0.25, 0.26, 0.29, null], "900 K": [0.28, 0.28, 0.31, null]}, "seebeck_mass_in_electron_masses": {"300 K": [0.33, 0.34, 0.38, null], "600 K": [0.36, 0.36, 0.39, null], "900 K": [0.38, 0.38, 0.4, null]}, "highest_power_factor_over_relaxation_time_1e10_W_per_m_K2_s": {"300 K": 3.4, "600 K": 9.4, "900 K": 17}, "doping_at_that_power_factor_per_cm3": {"300 K": 2e+19, "600 K": 1e+20, "900 K": 2e+20}, "seebeck_coefficient_at_that_power_factor_microvolt_per_K": {"300 K": -110, "600 K": -99, "900 K": -96}, "with_a_coefficient_of_at_least_100_microvolt_per_K": {"highest_power_factor_over_relaxation_time_1e10_W_per_m_K2_s": {"600 K": 9.4, "900 K": 17}, "doping_at_that_power_factor_per_cm3": {"600 K": 9e+19, "900 K": 2e+20}, "seebeck_coefficient_at_that_power_factor_microvolt_per_K": {"600 K": -101, "900 K": -101}}, "gap_of_these_bands_eV": 0.04}, "structure": {"cell": {"a": 6.055, "c": 6.008}, "sites": [["Zn", "2e", 0.5, 0, 0], ["Sn", "1b", 0.5, 0.5, 0.5], ["Te", "4n", 0.2241, 0.2241, 0.257]], "relaxed_in": "r²SCAN+rVV10", "starting_structure": "a calculated one from the Alexandria database"}, "ground_state": {"method": "r²SCAN+rVV10", "program": "dft", "energy_above_hull_meV_per_atom": 30, "magnetic_order": "none"}, "notes_on_the_results": {"notes": ["The undoped crystal's own electrons and holes change the coefficient by 10 μV/K or more up to 10¹⁹ per cm³ at 300 K, up to 10¹⁹ at 600 K and up to 10²⁰ at 900 K, and the second set's often at heavier doping and lower temperature too. Those values hang on the gap, and on giving electrons and holes the same relaxation time. r²SCAN usually makes a gap too narrow. HSE06 gives these bands a gap of 0.19 eV.", "The bands have a gap of 0.04 eV, against a gap or overlap of under 0.05 eV without spin–orbit coupling. A narrow gap or an overlap can change much with the method, and these results with it.", "Within 0.3 eV of their bottom, the conduction bands have minima at Γ (one valley) and at A (one valley, 0.01 eV higher). Valleys with a barrier of under 15 meV between them count as one.", "If the real crystal has a gap, even HSE06 may leave it too narrow or closed, since the structure was relaxed without one, which can move the bonds that set it.", "A null Seebeck coefficient at one doping is where the Fermi level would lie over 0.5 eV beyond the gap, which wasn't calculated.", "The highest power factor is sought among the dopings of 10¹⁷ to 10²¹ per cm³ that give the coefficient the carriers' own sign, and leave the Fermi level within 0.5 eV of the gap. At 600 and 900 K its coefficient is under 100 μV/K in size, so the carriers' own conduction of heat would leave a poor thermoelectric.", "The remaining notes are on the crystal's structure and ground state.", "The ground state's bands, in r²SCAN+rVV10, touch or overlap only slightly, and that functional can close a real gap."]}, "run_times": {"this_property": ["r²SCAN single point, 2 runs (7 atoms): 8 s (48 k-points) and 23 s (392 k-points) on 4 vCPUs (Intel Xeon).", "r²SCAN single point with band energies, 2 runs (7 atoms, 200 k-points): 12 s (bands at 3 k-points) and 35 s (bands at 113 k-points) on 4 vCPUs (Intel Xeon).", "r²SCAN single point with band energies (7 atoms, 200 k-points, bands at 333 k-points): 13 s on 16 vCPUs (Intel Xeon).", "r²SCAN+SOC single point with band energies, 4 runs (7 atoms, 250 k-points): from 10 s (bands at 30 k-points) to 49 s (bands at 119 k-points) on 16 vCPUs, summing to 94 s.", "BoltzTraP2, band interpolation and Boltzmann transport (7 atoms, 10 bands, 247 irreducible k-points): 8 s on 4 vCPUs (Intel Xeon).", "BoltzTraP2, band interpolation and search for valleys (7 atoms, 10 bands, 247 irreducible k-points): 7 s on 4 vCPUs (Intel Xeon).", "Together these used 35 vCPU-minutes."]}}